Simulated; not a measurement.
{"title": "Solution and diffusion of Cl in amorphous TiSi", "host": "amorphous TiSi", "guest": "Cl", "method": "Plane-wave PAW DFT in VASP 6.6.1, as means over periodic cells of 100 to 120 atoms that learned potentials quenched. The learned potential PET-MAD-S 1.6 mapped the guest's sites and hops. r²SCAN chose among them, and relaxed the lowest site and the highest saddle. PBEsol and RPBE are single points on those structures, scaled to their own volumes of the host, and may themselves prefer others. The searches, relaxations and vibrations used 400 eV, the k-point (¼, ¼, ¼), Gaussian smearing of 0.15 eV and, for most elements, cheaper PAW files. The final single points used 500 eV, a shifted 2×2×2 mesh and smearing of 0.1 eV, extrapolated to none, with the files Si, Cl_h, Ti_sv. Atoms were moved without spin. r²SCAN's final run was repeated from starting moments for the glass alone, and for another structure if that or a rough test of its own gained over 0.01 eV. The lower counts, and the other methods have no spin. r²SCAN favours moments, so a few μB in a cell needn't mean that the real glass is magnetic. The potential's own forces on the glass alone were subtracted from it, and we added weak springs against the glass's rearrangements, which it puts too low. Sites and tops were ranked by DFT's single points, less the potential's estimate of their further relaxation, and it also chose the steps of DFT's relaxations. The highest saddle was converged on DFT's forces, has a negative curvature along its mode, and was relaxed to both sides. The energies of the other sites and tops are r²SCAN's single points at structures that the potential relaxed, and so are too high, and can lie over the converged saddle. The chain's neighbours and jumps are all the potential's, and its sample of places is spread evenly over the potential's ranking.", "lab_check": "This sort of case hasn't been checked against measurements. For H in metallic glasses, the same calculation mostly gave barriers that were too high, by 30 to 80%, and too low a D.", "known_errors": "Six cells with H, O or F were repeated in r²SCAN in four ways: on a 3×3×3 mesh, at 600 eV with more exact PAW files, relaxed on the final settings, and in a second program (our DFT code). The activation energy of diffusion moved by at most 0.08 eV or 6%, and the solution energy by at most 0.03 eV or 14% for H, and 0.11 eV or 3% for O and F. The search can err by more. A harder map, from another seed, changed neither energy in three cells with H. In six with O or F it left the solution energy alone, and changed the activation energy by −7 to +3%, or once by −13% through a fall of the glass's own. In three with Cl it moved the solution energy by −0.9 to +0.2 eV (up to 70%), and the activation energy by −8 to +39%. Relaxing four more sites in DFT gave a lower total energy in 2 of 12 cells with O or F, by 8 and 24% of the activation energy, perhaps through falls of the glass's own. No other guest had these tests. They came before a further search, with the guest in each host atom's place, which a cell names if it had it. Between the cells of one glass, the activation energy of diffusion has a standard deviation of about 15%. The solution energy's is 0.06 eV for H in alloys and 0.2 eV in nitrides and carbides (of a typical 0.4 eV), 0.2 to 0.3 eV for N, O and F (about 10%), 0.3 to 0.4 eV for B, C and Cl (35 to 50%), and 0.2, 0.45 and 0.7 eV for He, S and Ar (about 20%). Br's is 0.7 eV, as large as its typical value. A smaller difference between two hosts may be chance.", "the_host": {"cells": "3 periodic cells with no surface, chosen from four or five for a low energy and no strong Bragg peak, though so small a cell can be partly ordered or demixed. Learned potentials quenched them from the melt (NEP89, under 1 GPa, at about 2, 10 and 30 K/ps). The learned PET-MAD-S 1.6 annealed each briefly and kept whichever of 450 or more local disturbances, swaps of unlike atoms among them, lowered it, and r²SCAN relaxed it to about zero stress, in our DFT code, which also gave its density and modulus. Such a glass can still settle further, and a deposited film can be more porous, less pure or crystalline.", "atoms_in_a_cell": {"Si": 54, "Ti": 54}, "density_g_cm3": 4.21, "rough_bulk_modulus_GPa": 140.0}, "definitions": "The guest is one added, neutral atom in a cell of fixed size. No atom is taken out, so a slow reaction with the film could end lower. Its solution energy is that of the lowest site found, over the glass and one atom's share of Cl₂ gas, in the same method. The activation energy of permeation is that of the highest saddle on the lowest chain of hops found that repeats without end, in whichever direction is easiest, from the same zero, and can be negative. That of diffusion is the difference of the two. Both are for a dilute guest that has found the lowest site, with no pores, surfaces or other guests, and none of the three includes vibrations. A chain restores the glass once in each period, so any easier way that leaves it changed, as by trading places with its atoms, is missed. Sites at which the potential shows that the glass has had a fall of its own aren't used. Where DFT still finds that the glass's moves at the site or the saddle lower it without the guest, that energy counts from the lower glass. The guest's own damage can hide such a fall, and none is taken out of the total energies of the chain and the other places. Vibrations are the guest's own, harmonic, with the host held, and at the saddle the two highest count. All three can be real there, since the unstable mode also moves the host. A zero-point term is to be added to its energy. D can be off by several orders of magnitude, and by most when cold. It's the chain's mean squared jump times the quantum harmonic rate from the lowest site over the highest saddle, with no tunnelling, no other sites filled and no other saddles. Its mean over the cells is geometric. A partial volume comes from the rise in pressure and the host's rough bulk modulus, and so does the estimated change at a relaxed volume, which isn't included in any value. Neighbours are at most 15% farther than the nearest atom, or 28% once each distance is divided by the sum of the two covalent radii. atoms_near gives the x, y and z from the guest, in Å, of the atoms within 3.4 Å. Charges are Bader's.", "means_over_the_cells": {"solution_energy_eV": {"r²SCAN": -0.5, "PBEsol": -0.57, "RPBE": 0.04}, "activation_energy_of_permeation_eV": {"r²SCAN": 2.29, "PBEsol": 2.14, "RPBE": 2.47}, "activation_energy_of_diffusion_eV": {"r²SCAN": 2.8, "PBEsol": 2.71, "RPBE": 2.43}, "zero-point_terms_eV": {"r²SCAN": {"solution_energy": 0.03, "activation_energy_of_permeation": 0.02, "activation_energy_of_diffusion": -0.01}}, "log10_of_D_in_m²_per_s": {"25 °C": {"r²SCAN": -54.4, "PBEsol": -52.8, "RPBE": -48.2, "spread": 6.2}, "100 °C": {"r²SCAN": -44.9, "PBEsol": -43.6, "RPBE": -39.9, "spread": 4.9}, "400 °C": {"r²SCAN": -28.0, "PBEsol": -27.3, "RPBE": -25.3, "spread": 2.7}}, "log10_of_the_ideal_gas's_pressure_in_bar_that_half_fills_the_lowest_site": {"25 °C": {"r²SCAN": -6.9, "PBEsol": -9.1, "RPBE": 11.4, "spread": 20.5}, "100 °C": {"r²SCAN": -3.6, "PBEsol": -5.4, "RPBE": 11.0, "spread": 16.4}, "400 °C": {"r²SCAN": 2.0, "PBEsol": 1.0, "RPBE": 10.1, "spread": 9.1}}}, "methods_agree_on_the_sign_of": {"solution_energy": false, "activation_energy_of_permeation": true}, "methods'_spread_as_a_%_of_the_activation_energy_of_diffusion": 13, "by_cell": {"cell 1": {"search": "On the potential, 220 starts, 100 shakes of the lower sites and 664 rough paths gave sites at 121 places over 1 Å apart, and 66 saddles. No saddles were found to join 21 of the paths that were refined, which count by their highest points. In its further search for the lowest site, 540 starts had the guest in a host atom's place, and that atom in a hole beside it.", "solution_energy_eV": {"r²SCAN": -0.64, "PBEsol": -0.58, "RPBE": -0.05}, "activation_energy_of_permeation_eV": {"r²SCAN": 2.45, "PBEsol": 2.36, "RPBE": 2.63}, "activation_energy_of_diffusion_eV": {"r²SCAN": 3.08, "PBEsol": 2.93, "RPBE": 2.68}, "r²SCAN": {"lowest_site": {"neighbours_Å": "Ti 2.46, Ti 2.47, Ti 2.51, Ti 2.55, Ti 2.70, Ti 2.83", "charge_e": -0.96, "cell's_moment_μB": {"with_the_guest": 0.0, "glass_alone": 0.0}, "wavenumbers_per_cm": "178, 244, 282", "partial_volume_Å³": 18.6, "estimated_change_at_a_relaxed_volume_eV": -0.13, "host's_largest_move_Å": "Si 3.63", "without_the_guest": "the glass relaxes to another state, at +1.24 eV on the searches' settings", "atoms_near": "Ti -1.63 0.12 -1.85; Ti 1.01 -2.05 -0.92; Ti -2.21 -0.53 1.06; Ti 0.29 2.44 0.68; Ti 1.34 0.91 -2.16; Ti 2.22 -0.68 1.62; Si -2.44 1.90 0.25; Si 3.08 -0.29 -0.79"}, "highest_saddle": {"neighbours_Å": "Ti 2.18, Ti 2.24, Ti 2.35", "charge_e": -0.89, "cell's_moment_μB": {"with_the_guest": 0.0, "glass_alone": 0.0}, "wavenumbers_per_cm": "52i, 254, 468", "partial_volume_Å³": 29.2, "estimated_change_at_a_relaxed_volume_eV": -0.29, "host's_largest_move_Å": "Si 1.47", "without_the_guest": "the glass relaxes to another state, at +0.28 eV on the searches' settings", "atoms_near": "Ti -0.37 1.99 -0.81; Ti -0.06 -2.23 -0.16; Ti 0.20 0.85 2.18; Si 1.70 -1.31 1.70; Ti -2.47 0.15 1.54; Si -2.87 -0.07 -0.95; Si 2.94 -0.33 -0.71; Si -0.80 -1.67 2.53; Si -0.31 -1.82 -2.73; Ti 2.54 2.02 0.56"}, "total_energies_over_the_lowest_site's_on_the_searches'_settings_eV": {"an_even_sample_of_the_places": [["5 Ti", 1.87], ["1 Si, 4 Ti", 1.64], ["1 Si, 3 Ti", 1.82], ["4 Ti", 2.22], ["2 Si, 4 Ti", 2.79], ["3 Si, 4 Ti", 2.76], ["1 Si, 4 Ti", 2.98], ["2 Si, 3 Ti", 3.8], ["1 Si, 4 Ti", 3.95], ["2 Si, 4 Ti", 4.18]], "one_period_of_the_chain": [{"from": "5 Ti", "site_eV": 1.81, "jump_Å": 2.7, "through": "3 Ti", "converged_saddle_eV": 3.12}, {"from": "4 Ti", "site_eV": 2.25, "jump_Å": 0.7, "through": "4 Ti", "rough_path's_top_eV": 2.74}, {"from": "4 Ti", "site_eV": 2.76, "jump_Å": 0.3, "through": "4 Ti", "top_eV": 2.76}, {"from": "1 Si, 4 Ti", "site_eV": 2.34, "jump_Å": 2.0, "through": "3 Ti", "top_eV": 3.35}, {"from": "1 Si, 3 Ti", "site_eV": 3.1, "jump_Å": 0.5, "through": "1 Si, 3 Ti", "top_eV": 3.1}, {"from": "1 Si, 3 Ti", "site_eV": 2.53, "jump_Å": 1.1, "through": "1 Si, 3 Ti", "top_eV": 2.59}, {"from": "1 Si, 4 Ti", "site_eV": 2.55, "jump_Å": 0.2, "through": "1 Si, 4 Ti", "top_eV": 2.81}, {"from": "1 Si, 4 Ti", "site_eV": 2.55, "jump_Å": 2.5, "through": "4 Ti", "top_eV": 3.31}, {"from": "3 Ti", "site_eV": 2.38, "jump_Å": 0.1, "through": "3 Ti", "top_eV": 2.42}, {"from": "3 Ti", "site_eV": 1.74, "jump_Å": 0.1, "through": "3 Ti", "top_eV": 1.76}, {"from": "3 Ti", "site_eV": 1.81, "jump_Å": 1.7, "through": "3 Ti", "top_eV": 1.99}, {"from": "1 Si, 4 Ti", "site_eV": 1.63, "jump_Å": 1.7, "through": "3 Ti", "top_eV": 2.53}, {"from": "3 Ti", "site_eV": 1.88, "jump_Å": 0.3, "through": "3 Ti", "top_eV": 1.8}, {"from": "1 Si, 3 Ti", "site_eV": 1.71, "jump_Å": 2.3, "through": "1 Si, 3 Ti", "rough_path's_top_eV": 2.39}, {"from": "2 Si, 3 Ti", "site_eV": 1.7, "jump_Å": 0.9, "saddle": "none on the potential"}, {"from": "1 Si, 2 Ti", "site_eV": 2.32, "jump_Å": 1.1, "through": "2 Si, 4 Ti", "top_eV": 2.75}, {"from": "1 Si, 4 Ti", "site_eV": 2.42, "jump_Å": 0.8, "saddle": "none on the potential"}, {"from": "3 Ti", "site_eV": 3.17, "jump_Å": 1.2, "saddle": "none on the potential"}, {"from": "3 Si, 4 Ti", "site_eV": 2.76, "jump_Å": 1.2, "through": "3 Si, 3 Ti", "top_eV": 3.13}, {"from": "4 Ti", "site_eV": 2.07, "jump_Å": 0.2, "through": "4 Ti", "top_eV": 2.0}, {"from": "1 Si, 4 Ti", "site_eV": 1.87, "jump_Å": 0.5, "through": "1 Si, 5 Ti", "top_eV": 1.96}]}}}, "cell 2": {"search": "On the potential, 220 starts, 100 shakes of the lower sites and 643 rough paths gave sites at 131 places over 1 Å apart, and 60 saddles. No saddles were found to join 31 of the paths that were refined, which count by their highest points. In its further search for the lowest site, 540 starts had the guest in a host atom's place, and that atom in a hole beside it.", "solution_energy_eV": {"r²SCAN": -0.45, "PBEsol": -0.55, "RPBE": 0.15}, "activation_energy_of_permeation_eV": {"r²SCAN": 2.48, "PBEsol": 2.28, "RPBE": 2.69}, "activation_energy_of_diffusion_eV": {"r²SCAN": 2.94, "PBEsol": 2.83, "RPBE": 2.55}, "r²SCAN": {"lowest_site": {"neighbours_Å": "Ti 2.40, Ti 2.43, Ti 2.44, Ti 2.51, Ti 2.70", "charge_e": -0.9, "cell's_moment_μB": {"with_the_guest": 0.0, "glass_alone": 0.0}, "wavenumbers_per_cm": "260, 274, 299", "partial_volume_Å³": 17.4, "estimated_change_at_a_relaxed_volume_eV": -0.11, "host's_largest_move_Å": "Si 1.95", "without_the_guest": "the glass relaxes to another state, at +1.06 eV on the searches' settings", "atoms_near": "Ti 0.50 -1.03 -2.11; Ti -0.35 1.70 -1.70; Ti 2.09 1.26 -0.12; Ti 1.87 -1.56 0.61; Ti -1.73 -0.57 1.99; Si -1.47 2.11 1.76; Si 0.76 -1.16 2.83; Si -3.08 -0.42 -0.60; Si -0.25 -2.95 1.53"}, "highest_saddle": {"neighbours_Å": "Ti 2.27, Ti 2.32, Ti 2.34, Ti 2.51, Si 2.60", "charge_e": -0.99, "cell's_moment_μB": {"with_the_guest": 0.0, "glass_alone": 0.0}, "wavenumbers_per_cm": "173, 285, 380", "partial_volume_Å³": 24.8, "estimated_change_at_a_relaxed_volume_eV": -0.21, "host's_largest_move_Å": "Si 1.03", "without_the_guest": "the glass relaxes back", "atoms_near": "Ti 1.54 -1.58 -0.52; Ti -0.96 1.98 0.73; Ti 0.14 0.93 -2.14; Ti -0.99 -1.67 1.59; Si -2.19 -1.12 -0.84; Si 1.61 1.56 1.41; Si 1.87 -1.27 1.97; Si -2.89 0.04 1.07"}, "total_energies_over_the_lowest_site's_on_the_searches'_settings_eV": {"an_even_sample_of_the_places": [["5 Ti", 0.8], ["1 Si, 4 Ti", 1.29], ["1 Si, 3 Ti", 1.88], ["1 Si, 5 Ti", 2.25], ["1 Si, 3 Ti", 2.36], ["1 Si, 3 Ti", 2.48], ["3 Ti", 2.56], ["1 Si, 2 Ti", 3.24], ["1 Si, 4 Ti", 3.23], ["1 Si, 4 Ti", 3.72]], "one_period_of_the_chain": [{"from": "1 Si, 4 Ti", "site_eV": 3.09, "jump_Å": 0.6, "through": "2 Si, 4 Ti", "converged_saddle_eV": 2.95}, {"from": "4 Ti", "site_eV": 3.22, "jump_Å": 0.8, "saddle": "none in DFT"}, {"from": "2 Si, 5 Ti", "site_eV": 2.33, "jump_Å": 0.8, "through": "1 Si, 4 Ti", "top_eV": 2.43}, {"from": "4 Ti", "site_eV": 2.52, "jump_Å": 1.0, "through": "4 Ti", "top_eV": 2.47}, {"from": "1 Si, 4 Ti", "site_eV": 1.93, "jump_Å": 3.3, "through": "1 Si, 4 Ti", "rough_path's_top_eV": 2.0}, {"from": "5 Ti", "site_eV": 1.5, "jump_Å": 0.8, "through": "5 Ti", "rough_path's_top_eV": 1.38}, {"from": "5 Ti", "site_eV": 1.43, "jump_Å": 2.6, "through": "6 Ti", "rough_path's_top_eV": 1.73}, {"from": "5 Ti", "site_eV": 0.84, "jump_Å": 0.8, "through": "4 Ti", "rough_path's_top_eV": 1.13}, {"from": "4 Ti", "site_eV": 1.09, "jump_Å": 0.3, "through": "1 Si, 4 Ti", "top_eV": 1.5}, {"from": "1 Si, 4 Ti", "site_eV": 1.29, "jump_Å": 2.0, "through": "1 Si, 5 Ti", "top_eV": 2.81}, {"from": "1 Si, 4 Ti", "site_eV": 2.59, "jump_Å": 1.1, "through": "1 Si, 4 Ti", "top_eV": 2.75}, {"from": "4 Ti", "site_eV": 2.59, "jump_Å": 0.3, "through": "4 Ti", "top_eV": 2.6}, {"from": "4 Ti", "site_eV": 2.39, "jump_Å": 1.5, "through": "1 Si, 3 Ti", "top_eV": 2.5}, {"from": "1 Si, 4 Ti", "site_eV": 1.83, "jump_Å": 2.1, "through": "1 Si, 3 Ti", "top_eV": 3.03}, {"from": "1 Si, 5 Ti", "site_eV": 2.57, "jump_Å": 0.3, "through": "1 Si, 5 Ti", "top_eV": 2.58}, {"from": "5 Ti", "site_eV": 1.31, "jump_Å": 0.1, "through": "4 Ti", "top_eV": 1.36}, {"from": "4 Ti", "site_eV": 1.52, "jump_Å": 0.0, "through": "4 Ti", "top_eV": 1.57}, {"from": "4 Ti", "site_eV": 1.56, "jump_Å": 1.4, "through": "1 Si, 5 Ti", "top_eV": 2.7}, {"from": "2 Si, 5 Ti", "site_eV": 2.7, "jump_Å": 1.5, "through": "1 Si, 4 Ti", "top_eV": 2.9}, {"from": "1 Si, 4 Ti", "site_eV": 2.7, "jump_Å": 1.1, "through": "1 Si, 3 Ti", "top_eV": 3.06}]}}}, "cell 3": {"search": "On the potential, 220 starts, 100 shakes of the lower sites and 648 rough paths gave sites at 108 places over 1 Å apart, and 64 saddles. No saddles were found to join 33 of the paths that were refined, which count by their highest points. In its further search for the lowest site, 540 starts had the guest in a host atom's place, and that atom in a hole beside it.", "solution_energy_eV": {"r²SCAN": -0.42, "PBEsol": -0.58, "RPBE": 0.02}, "activation_energy_of_permeation_eV": {"PBEsol": 1.77, "RPBE": 2.09}, "activation_energy_of_diffusion_eV": {"r²SCAN": 2.37, "PBEsol": 2.35, "RPBE": 2.08}, "r²SCAN": {"lowest_site": {"neighbours_Å": "Ti 2.35, Ti 2.39, Ti 2.49, Ti 2.53, Ti 2.67", "charge_e": -0.92, "cell's_moment_μB": {"with_the_guest": 0.0, "glass_alone": 0.0}, "wavenumbers_per_cm": "186, 239, 332", "partial_volume_Å³": 19.5, "estimated_change_at_a_relaxed_volume_eV": -0.14, "host's_largest_move_Å": "Si 1.58", "without_the_guest": "the glass relaxes to another state, at +0.14 eV on the searches' settings", "atoms_near": "Ti -2.11 0.65 0.79; Ti 0.90 -0.41 -2.18; Ti -0.14 2.34 -0.85; Ti 1.16 1.46 1.71; Ti -1.20 -2.37 0.20; Si 2.22 -1.61 0.42; Si 2.42 1.45 -1.04; Si -0.41 -0.07 2.99; Si -2.46 1.38 -1.77; Si -3.08 -0.93 -1.03"}, "highest_saddle": {"neighbours_Å": "Ti 2.22, Ti 2.43, Si 2.53, Ti 2.75", "charge_e": -0.88, "cell's_moment_μB": {"with_the_guest": 0.0, "glass_alone": 0.0}, "wavenumbers_per_cm": "86, 259, 354", "partial_volume_Å³": 27.7, "estimated_change_at_a_relaxed_volume_eV": -0.25, "host's_largest_move_Å": "Si 1.04", "without_the_guest": "the glass relaxes to another state, at +0.14 eV on the searches' settings", "atoms_near": "Ti -2.18 0.24 0.33; Ti 0.02 2.33 0.68; Si 2.11 0.37 1.35; Si 0.89 -2.45 -0.77; Ti 0.64 -2.00 1.78; Si 1.45 1.69 -1.66; Si -1.23 -2.74 0.21; Ti 0.95 -0.84 -2.77"}, "total_energies_over_the_lowest_site's_on_the_searches'_settings_eV": {"an_even_sample_of_the_places": [["4 Ti", 1.51], ["4 Ti", 0.88], ["1 Si, 4 Ti", 1.61], ["1 Si, 6 Ti", 1.6], ["1 Si, 4 Ti", 1.75], ["1 Si, 5 Ti", 2.66], ["1 Si, 4 Ti", 2.89], ["3 Si, 4 Ti", 3.37], ["2 Si, 3 Ti", 3.49], ["2 Si, 3 Ti", 4.03]], "one_period_of_the_chain": [{"from": "1 Si, 5 Ti", "site_eV": 1.57, "jump_Å": 2.3, "through": "1 Si, 2 Ti", "converged_saddle_eV": 2.25}, {"from": "4 Ti", "site_eV": 1.45, "jump_Å": 0.1, "saddle": "none on the potential"}, {"from": "1 Si, 4 Ti", "site_eV": 1.57, "jump_Å": 2.2, "through": "1 Si, 3 Ti", "rough_path's_top_eV": 2.48}, {"from": "5 Ti", "site_eV": 1.34, "jump_Å": 1.2, "through": "6 Ti", "top_eV": 1.79}, {"from": "4 Ti", "site_eV": 1.67, "jump_Å": 0.4, "saddle": "none on the potential"}, {"from": "4 Ti", "site_eV": 1.81, "jump_Å": 0.1, "through": "3 Ti", "top_eV": 1.74}, {"from": "3 Ti", "site_eV": 1.47, "jump_Å": 1.1, "saddle": "none on the potential"}, {"from": "1 Si, 4 Ti", "site_eV": 2.03, "jump_Å": 1.3, "through": "1 Si, 4 Ti", "rough_path's_top_eV": 2.34}, {"from": "1 Si, 4 Ti", "site_eV": 1.59, "jump_Å": 0.3, "through": "2 Si, 4 Ti", "top_eV": 1.65}, {"from": "2 Si, 5 Ti", "site_eV": 1.34, "jump_Å": 2.3, "through": "4 Ti", "rough_path's_top_eV": 2.39}, {"from": "1 Si, 4 Ti", "site_eV": 1.88, "jump_Å": 3.0, "through": "2 Si, 3 Ti", "rough_path's_top_eV": 2.5}, {"from": "1 Si, 5 Ti", "site_eV": 1.2, "jump_Å": 0.2, "through": "1 Si, 6 Ti", "top_eV": 1.28}, {"from": "1 Si, 6 Ti", "site_eV": 1.2, "jump_Å": 0.2, "through": "1 Si, 6 Ti", "top_eV": 1.28}, {"from": "5 Ti", "site_eV": 1.33, "jump_Å": 1.6, "through": "4 Ti", "top_eV": 2.15}, {"from": "1 Si, 4 Ti", "site_eV": 1.76, "jump_Å": 0.0, "through": "1 Si, 4 Ti", "top_eV": 1.73}, {"from": "1 Si, 4 Ti", "site_eV": 1.7, "jump_Å": 0.1, "through": "1 Si, 4 Ti", "top_eV": 1.76}, {"from": "1 Si, 4 Ti", "site_eV": 1.75, "jump_Å": 0.5, "through": "4 Ti", "top_eV": 2.45}, {"from": "4 Ti", "site_eV": 2.1, "jump_Å": 2.3, "through": "1 Si, 4 Ti", "rough_path's_top_eV": 2.37}, {"from": "1 Si, 4 Ti", "site_eV": 1.84, "jump_Å": 0.7, "through": "2 Si, 4 Ti", "top_eV": 2.16}, {"from": "2 Si, 4 Ti", "site_eV": 1.7, "jump_Å": 0.5, "through": "4 Ti", "top_eV": 2.1}, {"from": "4 Ti", "site_eV": 2.07, "jump_Å": 0.9, "through": "1 Si, 4 Ti", "top_eV": 2.17}, {"from": "4 Ti", "site_eV": 2.06, "jump_Å": 2.4, "through": "4 Ti", "rough_path's_top_eV": 2.59}, {"from": "1 Si, 5 Ti", "site_eV": 1.69, "jump_Å": 0.2, "through": "1 Si, 4 Ti", "top_eV": 1.86}, {"from": "1 Si, 4 Ti", "site_eV": 1.75, "jump_Å": 1.6, "through": "1 Si, 5 Ti", "converged_saddle_eV": 2.11}, {"from": "5 Ti", "site_eV": 1.6, "jump_Å": 1.2, "through": "1 Si, 4 Ti", "top_eV": 2.43}, {"from": "5 Ti", "site_eV": 1.79, "jump_Å": 0.7, "through": "4 Ti", "top_eV": 1.78}, {"from": "4 Ti", "site_eV": 0.88, "jump_Å": 2.4, "through": "3 Ti", "top_eV": 2.41}, {"from": "4 Ti", "site_eV": 1.03, "jump_Å": 0.9, "through": "1 Si, 3 Ti", "rough_path's_top_eV": 2.32}, {"from": "1 Si, 3 Ti", "site_eV": 1.45, "jump_Å": 0.7, "through": "1 Si, 4 Ti", "top_eV": 1.42}, {"from": "4 Ti", "site_eV": 1.43, "jump_Å": 0.7, "through": "4 Ti", "top_eV": 2.46}, {"from": "4 Ti", "site_eV": 1.51, "jump_Å": 2.3, "through": "4 Ti", "top_eV": 2.05}, {"from": "5 Ti", "site_eV": 1.44, "jump_Å": 1.5, "through": "5 Ti", "rough_path's_top_eV": 1.91}, {"from": "6 Ti", "site_eV": 0.76, "jump_Å": 3.1, "through": "4 Ti", "rough_path's_top_eV": 2.39}, {"from": "5 Ti", "site_eV": 1.23, "jump_Å": 3.5, "through": "3 Ti", "top_eV": 2.54}, {"from": "1 Si, 5 Ti", "site_eV": 0.81, "jump_Å": 0.4, "through": "1 Si, 4 Ti", "top_eV": 1.54}, {"from": "1 Si, 5 Ti", "site_eV": 1.53, "jump_Å": 0.3, "through": "1 Si, 5 Ti", "rough_path's_top_eV": 1.52}]}}}}, "doubts": ["Some of these results are doubtful; see the notes after them."], "notes_on_the_results": {"doubts": ["In cell 1, at the lowest site one of the host's Si atoms has moved 3.6 Å, to another place. The search can miss lower sites of that sort, and the way to this one wasn't calculated.", "In cell 1, DFT didn't join one of the chain's converged saddles to both sites of its hop, so that hop may have a higher one.", "In cell 2, at the lowest site one of the host's Si atoms has moved 1.9 Å, to another place. The search can miss lower sites of that sort, and the way to this one wasn't calculated.", "In cell 3, at the lowest site one of the host's Si atoms has moved 1.6 Å, to another place. The search can miss lower sites of that sort, and the way to this one wasn't calculated."]}, "run_times": ["r²SCAN relaxation of the glass alone, in VASP, 3 runs (108 atoms): 544 to 946 s each on 16 vCPUs (AMD EPYC).", "a map of the guest's sites and hops on the learned potential PET-MAD-S 1.6, 3 runs (109 atoms): 4,633 to 8,534 s each on 32 vCPUs (AMD EPYC).", "r²SCAN single points, relaxations and vibrations at the guest's sites, in VASP, 5 runs (109 atoms): 870 to 4,318 s each on 32 vCPUs (AMD EPYC, Intel Xeon).", "final r²SCAN single point without spin, in VASP, 10 runs (108 to 109 atoms): 858 to 2,298 s each on 32 vCPUs (AMD EPYC, Intel Xeon).", "final r²SCAN single point with spin, in VASP, 3 runs (108 atoms): 2,447 to 4,019 s each on 32 vCPUs (AMD EPYC, Intel Xeon).", "r²SCAN single points with and without spin, in VASP, 7 runs (109 atoms): 678 to 1,131 s each on 16 vCPUs (AMD EPYC, Intel Xeon).", "final PBEsol single point without spin, in VASP, 10 runs (108 to 109 atoms): 352 to 561 s each on 32 vCPUs (AMD EPYC, Intel Xeon).", "final RPBE single point without spin, in VASP, 10 runs (108 to 109 atoms): 375 to 687 s each on 32 vCPUs (AMD EPYC, Intel Xeon).", "r²SCAN relaxation of the glass with its guest taken out, in VASP, 30 runs (108 atoms): 555 to 3,600 s each on 16 vCPUs (AMD EPYC, Intel Xeon).", "r²SCAN single points, saddles and vibrations along the guest's chains of hops, in VASP, 3 runs (109 atoms): 19,614 to 45,017 s each on 32 vCPUs (AMD EPYC).", "the guest in the host's atoms' places, on the learned potential PET-MAD-S 1.6, 3 runs (109 atoms): 1,075 to 1,296 s each on 32 vCPUs (AMD EPYC, Intel Xeon).", "r²SCAN single points of the guest's gas or crystal, in VASP (2 atoms): 239 s on 16 vCPUs (AMD EPYC).", "PBEsol single points of the guest's gas or crystal, in VASP (2 atoms): 205 s on 16 vCPUs (AMD EPYC).", "RPBE single points of the guest's gas or crystal, in VASP (2 atoms): 205 s on 16 vCPUs (AMD EPYC)."]}